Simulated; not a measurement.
{"formula": "(C4H4N2)(C6H2O4Cl2)", "space_group": "P-1", "property": "electric field gradients and quadrupole couplings", "method": {"name": "r²SCAN+rVV10", "program": "dft", "known_error": "In our tests on 74 crystals, 83 quadrupole couplings of various elements lay typically 10% from the measured ones, and within 25% four times in five, though small ones can be far off."}, "notes": ["The gradients are for atoms at rest. Vzz is the tensor's principal value of largest size. A coupling is the size of eQVzz/h, for the isotope's tabulated quadrupole moment Q (Stone, IAEA, INDC(NDS)-0833, 2021). A site's number counts its element's sites in the structure's order.", "Our tests had no ²H, and no ¹⁴N in a molecule. Where water or a CH₃, NH₃ or NH₄ group turns, a measured coupling is an average, and can be far smaller."], "caution": "The crystal's structure or ground state is in some doubt; see the notes after the results.", "structure": {"cell": {"a": 4.673, "b": 5.829, "c": 10.427, "alpha": 82.28, "beta": 80.93, "gamma": 75.96}, "sites": [["C", "2i", 0.0114, 0.0587, 0.361], ["C", "2i", 0.1374, 0.1226, 0.5753], ["C", "2i", 0.1567, 0.1804, 0.4436], ["C", "2i", 0.3408, 0.6715, 0.0724], ["C", "2i", 0.4371, 0.7205, 0.9408], ["H", "2i", 0.2106, 0.8107, 0.1309], ["H", "2i", 0.3053, 0.3662, 0.2847], ["H", "2i", 0.3849, 0.8988, 0.8918], ["O", "2i", 0.0292, 0.1213, 0.2435], ["O", "2i", 0.3014, 0.337, 0.3845], ["N", "2i", 0.4046, 0.4507, 0.1311], ["Cl", "2i", 0.2996, 0.2622, 0.6701]], "relaxed_in": "r²SCAN+rVV10", "starting_structure": "a measured one from the Crystallography Open Database"}, "values": {"sites": {"C1": {"Vzz_1e21_V_per_m2": 3.82, "asymmetry": 0.2}, "C2": {"Vzz_1e21_V_per_m2": 3.67, "asymmetry": 0.14}, "C3": {"Vzz_1e21_V_per_m2": -3.08, "asymmetry": 0.62}, "C4": {"Vzz_1e21_V_per_m2": 3.18, "asymmetry": 0.76}, "C5": {"Vzz_1e21_V_per_m2": 3.2, "asymmetry": 0.69}, "H1": {"Vzz_1e21_V_per_m2": 2.65, "asymmetry": 0.08, "isotope": "2H", "quadrupole_coupling_size_MHz": 0.183, "highest_NQR_line_MHz": 0.141}, "H2": {"Vzz_1e21_V_per_m2": 1.91, "asymmetry": 0.08, "isotope": "2H", "quadrupole_coupling_size_MHz": 0.132, "highest_NQR_line_MHz": 0.102}, "H3": {"Vzz_1e21_V_per_m2": 2.78, "asymmetry": 0.08, "isotope": "2H", "quadrupole_coupling_size_MHz": 0.192, "highest_NQR_line_MHz": 0.148}, "O1": {"Vzz_1e21_V_per_m2": -17.3, "asymmetry": 0.17, "isotope": "17O", "quadrupole_coupling_size_MHz": 10.7, "highest_NQR_line_MHz": 3.19}, "O2": {"Vzz_1e21_V_per_m2": 13.3, "asymmetry": 0.03, "isotope": "17O", "quadrupole_coupling_size_MHz": 8.23, "highest_NQR_line_MHz": 2.47}, "N": {"Vzz_1e21_V_per_m2": -9.15, "asymmetry": 0.47, "isotope": "14N", "quadrupole_coupling_size_MHz": 4.52, "highest_NQR_line_MHz": 3.92}, "Cl": {"Vzz_1e21_V_per_m2": 36.2, "asymmetry": 0.14, "Vzz_axis": "towards a neighbouring C", "isotope": "35Cl", "quadrupole_coupling_size_MHz": 71.4, "highest_NQR_line_MHz": 35.8}}}, "ground_state": {"method": "r²SCAN+rVV10", "program": "dft", "energy_above_hull_meV_per_atom": 336, "magnetic_order": "none"}, "notes_on_the_results": {"notes": ["By Löwdin's projections, Cl's p orbital along the axis of Vzz holds 1.26 electrons, and the two across it 1.93 each on average. These counts move charge from anions to cations, so they compare only between sites with like neighbours, and to about 0.03 electron. In our tests such counts followed large changes of a gradient, but not always those of about 10%.", "The remaining notes are on the crystal's structure and ground state.", "Its volume ends 5% smaller than in the measured structure from which it began. The calculation leaves out thermal and zero-point expansion.", "In our tests on crystals of molecules, so narrow a gap in r²SCAN+rVV10 was typically 25 to 40% narrower than HSE06's, which may itself be too narrow."]}, "run_times": {"this_property": ["r²SCAN+rVV10 single point with electric field gradients (24 atoms, 144 k-points): 23 s on 16 vCPUs (Intel Xeon).", "r²SCAN+rVV10 single point (24 atoms, 144 k-points): 23 s on 16 vCPUs (AMD EPYC).", "Together these used 12 vCPU-minutes."]}}